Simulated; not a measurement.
{"formula": "RhSi", "space_group": "P2_1/c", "property": "relaxed structure and ground state", "method": {"name": "r²SCAN+D3", "program": "dft", "in_general": "The crystal is relaxed with density functional theory in a plane-wave PAW code, using r²SCAN+D3, with spin. That is r²SCAN, a meta-GGA functional, with the D3(BJ) correction for dispersion forces. DFT starts from a learned potential's guess (PET-MAD or PET-OMat) where that lies near the starting structure, and from the starting structure too where the guess goes far. A few collinear magnetic orders are tried wherever a moment survives, and the relaxation keeps the starting symmetry unless such an order lowers it. All this is at 0 K, for perfectly ordered crystals, without zero-point energy, spin–orbit coupling or a Hubbard U. D3 adds an attraction between pairs of atoms, whose strength goes by their elements and their numbers of neighbours. It is used with Becke–Johnson damping and without its three-body term. D4 has one, but its pair terms differ too, since they depend on charges and have other fitted numbers. In the binding between layers, chains or molecules, that difference outweighed the triples in about half of 38 crystals that we compared. For some elements the pairs' strength can change abruptly with the number of neighbours, which put steps of up to 75 meV per atom in the energies of their measured crystals as we scaled the cells. Such steps turned up with Cr, Mn, Fe, Co, Ni, Ge, Mo, Tc, Ru, Pd, In, Sn, W, Re, Tl and Pb, though seldom with some of them."}, "values": {"volume_Å3_per_atom": 12.94, "density_g_per_cm3": 8.41, "formation_energy_eV_per_atom": -0.865, "band_gap_eV": 0.0, "magnetic_order": "none"}, "structure": {"cell": {"a": 4.548, "b": 4.561, "c": 5.532, "beta": 115.56}, "sites": [["Rh", "4e", 0.1998, 0.1448, 0.3838], ["Si", "4e", 0.2886, 0.6465, 0.5607]], "relaxed_in": "r²SCAN+D3", "starting_structure": "a measured one from the Crystallography Open Database", "before_relaxation": {"space_group": "P2_1/c", "cell": {"a": 4.588, "b": 4.568, "c": 5.535, "beta": 115.92}, "sites": [["Rh", "4e", 0.1994, 0.1499, 0.3994], ["Si", "4e", 0.303, 0.638, 0.606]]}}, "measured": ["Measured at an unlisted temperature: a = 4.588 Å, b = 4.568 Å, c = 5.535 Å and β = 115.92° (Schellenberg et al., Journal of the Less-Common Metals 109, 261, 1985; COD 1540903). The relaxed volume is 0.8% smaller. In the measured cell, the relaxed fractional coordinates put every atom within 0.24 Å of its measured place."], "notes_on_the_results": {"notes": ["Relaxed RhSi: space group P2_1/c, 8 atoms in the primitive cell, 12.94 Å³ per atom, 8.41 g/cm³", "Neighbours: Rh has 7 Si (6 at 2.40 to 2.55 and 1 at 2.95 Å) and 6 Rh at 2.80 to 2.95 Å. Si has 7 Rh (6 at 2.40 to 2.55 and 1 at 2.95 Å) and 4 Si (1 at 2.66, 1 at 2.76 and 2 at 2.92 Å).", "DFT ends in this structure both from the starting structure and from a learned potential's guess.", "Formation energy: −0.865 eV per atom, from fcc Rh (space group Fm-3m) and Si (space group Fd-3m).", "Magnetism: no moments. No lower state came from starting with parallel spins.", "Band gap (r²SCAN+D3): none, as the valence and conduction bands overlap, by at least 0.41 eV. The density of states at the Fermi level, averaged over about 0.1 eV, is 0.07 per eV per atom."]}, "run_times": {"this_calculation": ["r²SCAN+D3 single point, 5 runs (8 atoms): from 7 s (336 k-points, light settings) to 12 s (336 k-points, spin-polarised, light settings) on 4 vCPUs (AMD EPYC), summing to 47 s.", "r²SCAN+D3 single point (8 atoms, 864 k-points): 5 s on 16 vCPUs (AMD EPYC).", "r²SCAN+D3 relaxation (8 atoms, 350 k-points, 6 steps): 18 s on 16 vCPUs (Intel Xeon).", "r²SCAN+D3 relaxation (8 atoms, 150 k-points, 6 steps): 11 s on 4 vCPUs (AMD EPYC).", "r²SCAN+D3 single point with band energies, 2 runs (8 atoms, 420 k-points): 12 s (bands at 574 k-points) and 14 s (bands at 1,966 k-points) on 16 vCPUs (AMD EPYC).", "r²SCAN+D3 single point with band energies (8 atoms, 420 k-points, bands at 36 k-points): 11 s on 4 vCPUs (AMD EPYC).", "s-dftd3, D3 dispersion energies at several volumes (8 atoms): 2 s on 4 vCPUs (AMD EPYC).", "Together these used 18 vCPU-minutes."]}}